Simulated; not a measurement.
{"formula": "Th2PuN5", "space_group": "C2/c", "property": "band gap", "method": {"name": "HSE06, without phonons or spin–orbit coupling", "program": "dft", "known_error": "We have no test on such magnets, and in our tests on four magnetic dioxides of actinides HSE06 missed the measured gap by 0.3 eV on average."}, "notes": ["Whether the gap is direct is judged in the zone of the magnetic cell, which is twice as large as the crystal's primitive cell and folds its bands.", "HSE06 with spin–orbit coupling isn't set up here for magnets.", "Spin–orbit coupling, which is left out, splits a partly filled f shell, and may change this gap markedly.", "The remaining notes are on the crystal's structure and ground state.", "A partly filled 5f shell has several states in r²SCAN, and a calculation can end in one that is up to 0.1 eV per atom above the lowest, with another gap and another ranking of the magnetic orders.", "r²SCAN puts the filled 5f levels of plutonium too high and the empty ones too low, so the real gap may be much wider than r²SCAN's.", "r²SCAN can choose the wrong magnetic order, or give one to a crystal that really has none."], "caution": "The crystal's structure or ground state is in some doubt; see the notes after the results.", "structure": {"cell": {"a": 11.72, "b": 5.636, "c": 7.929, "beta": 110.56}, "sites": [["Th", "8f", 0.1682, 0.4661, 0.3291], ["Pu", "4a", 0, 0, 0], ["N", "4e", 0, 0.1663, 0.25], ["N", "8f", 0.1289, 0.2269, 0.0276], ["N", "8f", 0.1559, 0.2522, 0.6012]], "relaxed_in": "r²SCAN", "starting_structure": "a calculated one from the Alexandria database"}, "values": {"band_gap_eV": 1.39, "gap_type": "direct", "least_direct_gap_eV": 1.39, "band_gap_with_spin_orbit_eV": null}, "ground_state": {"method": "r²SCAN", "program": "dft", "energy_above_hull_meV_per_atom": 60, "band_gap_eV": 0.84, "band_gap_with_spin_orbit_eV": 0.7, "magnetic_order": "antiferromagnetic"}, "notes_on_the_results": {"notes": ["The remaining notes are on the crystal's structure and ground state.", "The ground state's moments on plutonium are the spins alone, without the orbital moments that spin–orbit coupling brings. The real moments on plutonium, and their order, may be quite different, or they may vanish."]}, "run_times": {"this_property": ["HSE06 single point with band energies (32 atoms, 18 k-points, bands at 7 k-points, spin-polarised): 15 min on 16 vCPUs (Intel Xeon).", "PBEsol+U single point, 6 runs (32 atoms, 9 k-points, spin-polarised): 23 to 50 s each on 4 vCPUs (AMD EPYC), summing to 4.1 min.", "PBEsol+U search for the lowest filling of the orbitals (32 atoms, 9 k-points, spin-polarised, light settings): 2.9 min on 4 vCPUs (AMD EPYC).", "HSE06 single point (32 atoms, 18 k-points, spin-polarised): 15 min on 16 vCPUs (Intel Xeon).", "Together these used 8.6 vCPU-hours."]}}